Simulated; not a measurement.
{"formula": "LiPuI3", "space_group": "P2_1/m", "property": "magnetic ground state among collinear orders", "method": {"name": "r²SCAN+rVV10", "program": "dft", "known_error": "On compounds of Ce, Yb and the actinides in our tests, it told rightly whether a magnet has a net moment or is an antiferromagnet in 29 of 41, and gave moments to 30 of 43 that have no magnetic order."}, "notes": ["The moments are spins alone, and a site's is that within a sphere whose radius is about 0.4 of its atom's shortest bond.", "A label such as I3 counts that element's sites, in the structure's order.", "The values with spin–orbit coupling rest on a further run, with no atom moved and the spins started along c. All the others leave it out. A small change in an actinide's spin doesn't show that the coupling matters little.", "A partly filled 5f shell has several states in r²SCAN, and a calculation can end in one that is up to 0.1 eV per atom above the lowest, with another gap and another ranking of the magnetic orders. In our tests, r²SCAN put plutonium's dihalides, Pu₂Cl₅ and Pu₂Br₅ 50 to 150 meV per atom below mixtures of the metal and the trihalide. That is doubtful, since a study of the phase diagram of Pu and PuCl₃ found no lower chloride (Los Alamos report LADC-5728).", "The moments on plutonium are the spins alone, without the orbital moment, which opposes the spin and is usually as large or larger. The real moments on plutonium, and their order, may be quite different, or they may vanish. With five 5f electrons plutonium's real moment is about 1 μB at most, and with six it is zero, so a larger spin here doesn't mean a larger real moment.", "r²SCAN puts the filled 5f levels of plutonium too high and the empty ones too low, so the real gap may be much wider than r²SCAN's, as it was by 1.5 to 2 eV in our tests of three dioxides.", "The ground state's two gaps alone don't show whether spin–orbit coupling has inverted the bands."], "caution": "Some of these results are doubtful; see the notes after them.", "values": {"magnetic_order": "ferromagnetic", "kind_of_order_is_decided_in_this_method": false, "net_moment_μB_per_formula_unit": 6.0, "magnetisation_T": 0.38, "site_moments_μB": {"Pu": 5.42, "I3": -0.04}, "with_spin_orbit": {"sizes_of_spin_moments_μB": {"Pu": 5.22}, "net_spin_moment_μB_per_formula_unit": 5.86}, "without_it_on_the_same_k_points": {"sizes_of_spin_moments_μB": {"Pu": 5.41}, "net_spin_moment_μB_per_formula_unit": 6.0}}, "structure": {"cell": {"a": 7.997, "b": 4.315, "c": 10.562, "beta": 93.36}, "sites": [["Li", "2e", 0.1158, 0.25, 0.4024], ["Pu", "2e", 0.4246, 0.25, 0.8554], ["I", "2e", 0.0808, 0.25, 0.6662], ["I", "2e", 0.4388, 0.25, 0.3349], ["I", "2e", 0.7807, 0.25, -0.0033]], "relaxed_in": "r²SCAN+rVV10", "starting_structure": "a calculated one from the Alexandria database"}, "ground_state": {"method": "r²SCAN+rVV10", "program": "dft", "energy_above_hull_meV_per_atom": 49}, "notes_on_the_results": {"notes": ["By their coarse meshes of k-points, the list's energies can be several meV off.", "The magnetic order is undecided, since the lowest states are too close to rank with confidence. One of them has opposed spins and no net moment, and the values are for another.", "This is the lowest state found from ten collinear starts. The list's distances and energies, per Pu, are from rougher runs with fewer k-points, on the structure relaxed from parallel spins. With the full k-points, and relaxed only where that promised a gain, the best other state lies 0.1 meV per Pu higher. The list leaves out further states, from +76 up."]}}